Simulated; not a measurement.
{"material": "Ca(111) on W-ended W₂B(001) (CuAl₂ structure)", "family": "metal films on borides", "design": {"metal": "Ca(111)", "substrate": "W2B(001):W"}, "interface": "Ca(111) on W-ended W₂B(001) (CuAl₂ structure)", "metal_structure": "fcc", "model": "A clean film on a clean face, at 0 K. It is strained to a common cell with at least six of its atoms to a layer, and never to a smaller one or a multiple of that, even where the two lattices match, so it usually meets the face at many different sites. The work of adhesion is the work to part them, or twice the metal's surface energy if that is less. The contact angle follows from it by the Young–Dupré equation.", "method": "r²SCAN+rVV10 with PAW at 450 eV, in the DFT code. The learned potential PET-MAD searched for the face's reconstruction and the film's placing, and DFT relaxed the lowest that it found, with the ceramic's lower half held and the film's outer layers rigid. There is no dipole correction. Each material's crystal and surface energy, and an insulator's band edges, were calculated once beforehand, and aren't among this design's timed runs.", "check_against_measurements": {"summary": "The work of adhesion was compared with published wetting, mostly read at second hand (Samsonov 1973, Passerone 2006 and 2007, and others). Nearly all is of liquid drops, whose works were divided by 0.78, the median ratio of the liquids' measured tensions to the calculated surface energies. On 18 pairs, changes were 1.21 J/m² off, against 1.36 for predicting none. All 18 were calculated to wet fully, though 13 were measured at over 90°, perhaps on oxidised faces. Each value is then twice the metal's surface energy, whatever the substrate. With one disputed pair, Cu on TiB₂, the method is no better than predicting no change. The height is unchecked. Those pairs are all on TiB₂, ZrB₂ and HfB₂, so the other borides are unchecked, as are films of Sb, Bi and compounds.", "properties": {"work of adhesion": {"bar": "missed, with an error in a change of 1.21 J/m² where at most 0.45 was allowed, and 55% of signs right where 80% were needed", "least_change_taken_as_resolved": "1.3 J/m²"}}}, "warnings": ["This face's ending names its highest atoms, or an ionic crystal's highest cation, which needn't make up its whole outer plane.", "To fit the cell, the film is strained by over 7% in one direction, far more than a thick film would hold. The work to part is that strained film's, while the metal's surface energy, which sets the contact angle and caps the work of adhesion, is the unstrained one."], "work_of_adhesion_J_per_m2": 1.12, "work_to_part_J_per_m2": 2.34, "work_to_part_before_sides_relax_J_per_m2": 2.53, "work_to_part_by_PET_MAD_J_per_m2": 2.18, "given_back_as_sides_relax_J_per_m2": {"film": 0.05, "ceramic": 0.13}, "contact_angle_degrees": 0, "metal_surface_energy_J_per_m2": 0.56, "ceramic_surface_energy_mean_of_both_faces_J_per_m2": 3.58, "first_layer_above_highest_ceramic_atom_angstrom": 2.62, "first_layer_to_nearest_ceramic_atom": {"Ca–W": {"least_angstrom": 2.93, "mean_angstrom": 3.09, "film_atoms": 9, "film_atoms_near_the_least": 9, "near_means_within_angstrom": 0.35}, "Ca–B": {"least_angstrom": 3.37, "mean_angstrom": 4.15, "film_atoms": 9, "film_atoms_near_the_least": 2, "near_means_within_angstrom": 0.35}}, "in_the_top_angstrom_of_a_cell_of_the_bare_face": "4 W and 1 B", "area_angstrom2": 123.2, "film_principal_strains": [0.0892, -0.0567], "angle_as_laid_between_film_shortest_in_plane_bond_and_face_shortest_repeat_degrees": 0.0, "k_mesh": [3, 3, 1], "crystals": ["W₂B is indexed in I4/mcm, with a = 5.551 Å, c = 4.748 Å, as DFT relaxed it. It started from the Crystallography Open Database's entry 1511333, which PET-MAD relaxed first."], "structure_relaxed_by_PET_MAD": {"cell_angstrom": [[-11.102, 0.0, 0.0], [-5.551, -11.102, 0.0], [0.0, 0.0, 31.221]], "elements": ["W", "W", "W", "W", "W", "W", "W", "W", "W", "W", "W", "W", "W", "W", "W", "W", "B", "B", "B", "B", "B", "B", "B", "B", "W", "W", "W", "W", "W", "W", "W", "W", "W", "W", "W", "W", "W", "W", "W", "W", "B", "B", "B", "B", "B", "B", "B", "B", "W", "W", "W", "W", "W", "W", "W", "W", "W", "W", "W", "W", "W", "W", "W", "W", "B", "B", "B", "B", "B", "B", "B", "B", "W", "W", "W", "W", "W", "W", "W", "W", "W", "W", "W", "W", "W", "W", "W", "W", "B", "B", "B", "B", "B", "B", "B", "B", "Ca", "Ca", "Ca", "Ca", "Ca", "Ca", "Ca", "Ca", "Ca", "Ca", "Ca", "Ca", "Ca", "Ca", "Ca", "Ca", "Ca", "Ca", "Ca", "Ca", "Ca", "Ca", "Ca", "Ca", "Ca", "Ca", "Ca", "Ca", "Ca", "Ca", "Ca", "Ca", "Ca", "Ca", "Ca", "Ca"], "positions_angstrom": [[-6.607, -7.442, 13.337], [-12.129, -7.425, 13.325], [-0.969, -1.971, 13.306], [-6.737, -2.007, 13.383], [-10.058, -9.226, 13.342], [-15.595, -9.214, 13.355], [-4.582, -3.607, 13.287], [-9.921, -3.552, 13.353], [-9.171, -6.619, 13.367], [-3.608, -6.652, 13.405], [-3.547, -1.1, 13.371], [-9.238, -0.982, 13.198], [-7.486, -10.002, 13.39], [-13.027, -10.027, 13.378], [-13.092, -4.468, 13.349], [-7.422, -4.571, 13.191], [-8.34, -8.328, 11.992], [-13.868, -8.324, 12.002], [-2.776, -2.778, 11.952], [-8.322, -2.771, 11.893], [-11.08, -5.497, 12.543], [-5.504, -5.576, 12.349], [-5.561, -0.062, 12.563], [-11.154, 0.015, 12.354], [-9.324, -10.2, 11.006], [-14.852, -10.165, 10.972], [-3.736, -4.646, 10.978], [-9.312, -4.655, 10.982], [-7.35, -6.484, 10.968], [-12.881, -6.454, 11.002], [-1.815, -0.905, 10.984], [-7.332, -0.89, 10.996], [-6.48, -9.292, 10.989], [-12.011, -9.31, 11.003], [-12.005, -3.761, 11.007], [-6.452, -3.745, 10.93], [-10.198, -7.344, 10.995], [-4.625, -7.358, 10.994], [-4.652, -1.784, 11.015], [-10.199, -1.801, 10.933], [-11.103, -5.556, 9.706], [-5.545, -5.562, 9.747], [-5.548, 0.006, 9.705], [-0.004, 0.011, 9.751], [-8.343, -8.341, 9.906], [-13.862, -8.317, 9.904], [-2.777, -2.776, 9.934], [-8.324, -2.774, 9.918], [-6.494, -7.384, 8.586], [-12.044, -7.384, 8.586], [-0.943, -1.833, 8.586], [-6.494, -1.833, 8.586], [-10.159, -9.269, 8.586], [-15.71, -9.269, 8.586], [-4.608, -3.718, 8.586], [-10.159, -3.718, 8.586], [-9.269, -6.493, 8.586], [-3.718, -6.493, 8.586], [-3.718, -0.943, 8.586], [-9.269, -0.943, 8.586], [-7.384, -10.159, 8.586], [-12.934, -10.159, 8.586], [-12.934, -4.608, 8.586], [-7.384, -4.608, 8.586], [-8.326, -8.326, 7.439], [-13.877, -8.326, 7.439], [-2.776, -2.775, 7.439], [-8.326, -2.775, 7.439], [-11.101, -5.551, 7.448], [-5.551, -5.551, 7.448], [-5.551, 0.0, 7.448], [-11.101, 0.0, 7.448], [-9.283, -10.14, 6.24], [-14.834, -10.14, 6.24], [-3.732, -4.59, 6.24], [-9.283, -4.59, 6.24], [-7.369, -6.512, 6.24], [-12.92, -6.512, 6.24], [-1.818, -0.962, 6.24], [-7.369, -0.962, 6.24], [-6.512, -9.283, 6.24], [-12.063, -9.283, 6.24], [-12.063, -3.732, 6.24], [-6.512, -3.732, 6.24], [-10.14, -7.369, 6.24], [-4.589, -7.369, 6.24], [-4.589, -1.819, 6.24], [-10.14, -1.819, 6.24], [-11.101, -5.551, 5.51], [-5.551, -5.551, 5.51], [-5.551, -0.0, 5.51], [-11.101, -0.0, 5.51], [-8.326, -8.326, 5.5], [-13.877, -8.326, 5.5], [-2.775, -2.776, 5.5], [-8.326, -2.776, 5.5], [-18.406, -11.882, 16.127], [-16.591, -8.217, 16.146], [-20.268, -15.461, 16.137], [-14.663, -11.966, 16.079], [-13.022, -8.244, 16.106], [-16.642, -15.975, 15.858], [-22.111, -11.67, 15.881], [-20.186, -8.257, 16.102], [-24.041, -15.599, 16.084], [-20.305, -13.398, 19.382], [-18.442, -9.762, 19.387], [-22.146, -17.142, 19.355], [-16.583, -13.544, 19.281], [-14.753, -9.801, 19.36], [-18.451, -17.168, 19.348], [-23.96, -13.432, 19.343], [-22.15, -9.755, 19.337], [-25.847, -17.168, 19.334], [-22.15, -14.998, 22.518], [-20.3, -11.297, 22.518], [-18.45, -7.597, 22.518], [-18.45, -14.998, 22.518], [-16.599, -11.297, 22.518], [-14.749, -7.597, 22.518], [-14.749, -14.998, 22.518], [-12.899, -11.297, 22.518], [-11.048, -7.597, 22.518], [-18.449, -12.531, 25.721], [-16.599, -8.83, 25.721], [-20.3, -16.231, 25.721], [-14.749, -12.531, 25.721], [-12.899, -8.83, 25.721], [-16.599, -16.231, 25.721], [-22.15, -12.531, 25.721], [-20.3, -8.83, 25.721], [-24.0, -16.231, 25.721]]}, "structure_relaxed_by_DFT": {"cell_angstrom": [[-11.102, 0.0, 0.0], [-5.551, -11.102, 0.0], [0.0, 0.0, 31.221]], "elements": ["W", "W", "W", "W", "W", "W", "W", "W", "W", "W", "W", "W", "W", "W", "W", "W", "B", "B", "B", "B", "B", "B", "B", "B", "W", "W", "W", "W", "W", "W", "W", "W", "W", "W", "W", "W", "W", "W", "W", "W", "B", "B", "B", "B", "B", "B", "B", "B", "W", "W", "W", "W", "W", "W", "W", "W", "W", "W", "W", "W", "W", "W", "W", "W", "B", "B", "B", "B", "B", "B", "B", "B", "W", "W", "W", "W", "W", "W", "W", "W", "W", "W", "W", "W", "W", "W", "W", "W", "B", "B", "B", "B", "B", "B", "B", "B", "Ca", "Ca", "Ca", "Ca", "Ca", "Ca", "Ca", "Ca", "Ca", "Ca", "Ca", "Ca", "Ca", "Ca", "Ca", "Ca", "Ca", "Ca", "Ca", "Ca", "Ca", "Ca", "Ca", "Ca", "Ca", "Ca", "Ca", "Ca", "Ca", "Ca", "Ca", "Ca", "Ca", "Ca", "Ca", "Ca"], "positions_angstrom": [[-6.487, -7.296, 13.264], [-12.097, -7.364, 13.275], [-0.886, -1.946, 13.228], [-6.795, -1.986, 13.389], [-10.112, -9.272, 13.278], [-15.712, -9.357, 13.274], [-4.663, -3.599, 13.23], [-9.864, -3.565, 13.375], [-9.189, -6.692, 13.396], [-3.639, -6.724, 13.403], [-3.613, -1.076, 13.316], [-9.271, -0.94, 13.138], [-7.47, -9.893, 13.416], [-13.005, -9.964, 13.403], [-13.029, -4.464, 13.317], [-7.39, -4.62, 13.138], [-8.324, -8.305, 12.029], [-13.883, -8.344, 12.05], [-2.776, -2.774, 12.018], [-8.323, -2.776, 11.904], [-11.052, -5.459, 12.531], [-5.465, -5.534, 12.229], [-5.596, -0.088, 12.534], [-11.186, -0.011, 12.231], [-9.33, -10.179, 10.977], [-14.858, -10.17, 10.951], [-3.714, -4.639, 10.974], [-9.324, -4.641, 10.984], [-7.343, -6.479, 10.946], [-12.877, -6.474, 10.977], [-1.837, -0.908, 10.975], [-7.326, -0.91, 10.988], [-6.505, -9.285, 10.979], [-12.03, -9.329, 11.005], [-12.016, -3.757, 10.996], [-6.458, -3.734, 10.904], [-10.177, -7.32, 11.002], [-4.594, -7.368, 10.979], [-4.638, -1.791, 10.998], [-10.19, -1.816, 10.902], [-11.104, -5.551, 9.728], [-5.533, -5.561, 9.746], [-5.55, 0.002, 9.728], [-0.016, 0.011, 9.746], [-8.351, -8.331, 9.863], [-13.853, -8.321, 9.853], [-2.776, -2.774, 9.865], [-8.324, -2.776, 9.872], [-6.494, -7.384, 8.586], [-12.044, -7.384, 8.586], [-0.943, -1.833, 8.586], [-6.494, -1.833, 8.586], [-10.159, -9.269, 8.586], [-15.71, -9.269, 8.586], [-4.608, -3.718, 8.586], [-10.159, -3.718, 8.586], [-9.269, -6.493, 8.586], [-3.718, -6.493, 8.586], [-3.718, -0.943, 8.586], [-9.269, -0.943, 8.586], [-7.384, -10.159, 8.586], [-12.934, -10.159, 8.586], [-12.934, -4.608, 8.586], [-7.384, -4.608, 8.586], [-8.326, -8.326, 7.439], [-13.877, -8.326, 7.439], [-2.776, -2.775, 7.439], [-8.326, -2.775, 7.439], [-11.101, -5.551, 7.448], [-5.551, -5.551, 7.448], [-5.551, 0.0, 7.448], [-11.101, 0.0, 7.448], [-9.283, -10.14, 6.24], [-14.834, -10.14, 6.24], [-3.732, -4.59, 6.24], [-9.283, -4.59, 6.24], [-7.369, -6.512, 6.24], [-12.92, -6.512, 6.24], [-1.818, -0.962, 6.24], [-7.369, -0.962, 6.24], [-6.512, -9.283, 6.24], [-12.063, -9.283, 6.24], [-12.063, -3.732, 6.24], [-6.512, -3.732, 6.24], [-10.14, -7.369, 6.24], [-4.589, -7.369, 6.24], [-4.589, -1.819, 6.24], [-10.14, -1.819, 6.24], [-11.101, -5.551, 5.51], [-5.551, -5.551, 5.51], [-5.551, -0.0, 5.51], [-11.101, -0.0, 5.51], [-8.326, -8.326, 5.5], [-13.877, -8.326, 5.5], [-2.775, -2.776, 5.5], [-8.326, -2.776, 5.5], [-18.436, -12.017, 16.064], [-16.636, -8.277, 16.083], [-20.34, -15.642, 16.084], [-14.662, -11.921, 16.064], [-13.022, -8.225, 16.128], [-16.669, -16.075, 15.863], [-22.124, -11.675, 15.872], [-20.216, -8.376, 16.118], [-24.126, -15.62, 16.076], [-20.322, -13.462, 19.338], [-18.466, -9.84, 19.348], [-22.183, -17.203, 19.331], [-16.593, -13.583, 19.256], [-14.784, -9.821, 19.362], [-18.487, -17.186, 19.362], [-23.989, -13.476, 19.333], [-22.185, -9.784, 19.34], [-25.878, -17.225, 19.322], [-22.162, -15.028, 22.509], [-20.311, -11.328, 22.509], [-18.461, -7.627, 22.509], [-18.461, -15.028, 22.509], [-16.611, -11.328, 22.509], [-14.76, -7.627, 22.509], [-14.76, -15.028, 22.509], [-12.91, -11.328, 22.509], [-11.06, -7.627, 22.509], [-18.461, -12.561, 25.713], [-16.611, -8.86, 25.713], [-20.311, -16.262, 25.713], [-14.76, -12.561, 25.713], [-12.91, -8.86, 25.713], [-16.611, -16.262, 25.713], [-22.162, -12.561, 25.713], [-20.311, -8.86, 25.713], [-24.012, -16.262, 25.713]]}, "work_of_adhesion_is_capped": "The calculated work to part is larger than the metal's own work of cohesion, so the work of adhesion is the latter. The work to part is the interface's, and a margin of under about 0.1 J/m² doesn't settle which would break first.", "run_times": ["search of a film's placings with PET-MAD (132 atoms): 84 s on 16 vCPUs (AMD EPYC).", "r²SCAN+rVV10 relaxation of a slab, 5 runs (36 to 132 atoms): 46 to 1,765 s each on 16 vCPUs (AMD EPYC, Intel Xeon)."]}